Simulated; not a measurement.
{"formula": "Sr2MgAl2", "space_group": "Immm", "property": "magnetic ground state among collinear orders", "method": {"name": "r²SCAN", "program": "dft", "known_error": "On metals with no moment on V to Ni or in an f shell in our tests, it told rightly whether a magnet has a net moment or is an antiferromagnet in 4 of 7, gave moments to 7 of 18 that have no magnetic order, and made weak magnets' moments several times too large. Its competing phases and elements may have used any of our builds. Put on one zero, their energies agreed within 0.13 meV per atom in nine of ten, but about one magnetic run in fifty ended in another state."}, "notes": ["The moments are spins alone, and a site's is that within a sphere whose radius is about 0.4 of its atom's shortest bond.", "The polarisation is averaged over about 0.1 eV."], "caution": "Some of these results are doubtful; see the notes after them.", "structure": {"cell": {"a": 4.863, "b": 5.987, "c": 10.409}, "sites": [["Sr", "4i", 0, 0, 0.3035], ["Mg", "2b", 0, 0.5, 0.5], ["Al", "4g", 0, 0.2628, 0]], "relaxed_in": "r²SCAN", "starting_structure": "a calculated one from the Alexandria database"}, "values": {"magnetic_order": "ferromagnetic", "kind_of_order_is_decided_in_this_method": false, "net_moment_μB_per_formula_unit": 0.27, "magnetisation_T": 0.021, "site_moments_μB": {"Mg": 0.03}, "spin_polarisation_at_fermi_level_percent": 4, "list_of_orders": [{"order": "parallel spins", "energy_meV_per_magnetic_atom": 0}, {"order": "no moments", "energy_meV_per_magnetic_atom": 3.5}]}, "ground_state": {"method": "r²SCAN", "program": "dft", "energy_above_hull_meV_per_atom": 78}, "notes_on_the_results": {"notes": ["By their coarse meshes of k-points, the list's energies can be several meV off.", "The magnetic order is undecided, since the lowest states are too close to rank with confidence. The values are for one of them. DFT often gives a metal weak moments that the real one lacks, so this one's may not be real.", "No state is clearly lower than this one, of those found from seven collinear starts. The list's distances and energies, per Sr or Mg or Al atom, are from rougher runs with fewer k-points, on the structure relaxed from parallel spins. With the two compared states relaxed and with the full k-points, the best other state lies 2.6 meV per Sr or Mg or Al atom higher. One rougher run, whose opposed spins are slight within the atomic spheres, ended 1.5 meV per Sr or Mg or Al atom above parallel spins, and isn't counted among the other states."]}}